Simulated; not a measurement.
{"formula": "SrInAlF6", "space_group": "P312", "property": "effective masses", "method": {"name": "r²SCAN without spin–orbit coupling or phonons, as the bare bands' conductivity masses, averaged over each edge's carriers at 300 K", "program": "The DFT code and BoltzTraP2 26.3.1", "known_error": "In our tests against HSE06 with spin–orbit coupling, r²SCAN's mean masses were 8% off for the electrons of 12 semiconductors and 13% off for the holes of nine, which were mostly too light."}, "notes": ["A carrier's mass is the harmonic mean over directions.", "The distance to the next band is the least at one k-point, among the states within 0.1 eV of the edge.", "Coordinates of k are in the reciprocal axes of the conventional cell.", "The remaining notes are on the crystal's structure and ground state.", "The gap of a halide in r²SCAN is typically 25 to 35% too narrow, by our tests."], "values": {"electron_mass_mₑ": 1.0, "electron_density_of_states_mass_mₑ": 2.1, "effective_density_of_conduction_states_at_300_K_per_cm3": 7.6e+19, "conduction_bottom_at": "M", "distance_to_the_next_conduction_band_eV": 0.95, "hole_mass_mₑ": 2.4, "hole_masses_by_direction_mₑ": {"in the ab plane": 2.5, "along c": 2.3}, "hole_density_of_states_mass_mₑ": 3.6, "effective_density_of_valence_states_at_300_K_per_cm3": 1.7e+20, "valence_top_at": "near k = (0.34, 0.32, 0.17)", "distance_to_the_next_valence_band_eV": 2.41}, "structure": {"cell": {"a": 5.836, "c": 5.395}, "sites": [["Sr", "1a", 0, 0, 0], ["In", "1d", "1/3", "2/3", 0.5], ["Al", "1e", "2/3", "1/3", 0], ["F", "6l", 0.4063, 0.0798, 0.8085]], "relaxed_in": "r²SCAN", "starting_structure": "a calculated one from the Alexandria database"}, "ground_state": {"method": "r²SCAN", "program": "dft", "energy_above_hull_meV_per_atom": 128, "magnetic_order": "none"}, "run_times": {"this_property": ["r²SCAN single point with band energies, 3 runs (9 atoms, 80 k-points): from 5 s (bands at 1 k-point) to 15 s (bands at 84 k-points) on 4 vCPUs (AMD EPYC), summing to 34 s.", "r²SCAN single point with band energies, 3 runs (9 atoms, 80 k-points): from 7 s (bands at 233 k-points) to 11 s (bands at 320 k-points) on 16 vCPUs (AMD EPYC), summing to 27 s.", "BoltzTraP2, band interpolation and Boltzmann transport (9 atoms, 2 bands, 333 irreducible k-points): 5 s on 4 vCPUs (Intel Xeon).", "Together these used 9.8 vCPU-minutes."]}}